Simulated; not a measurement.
{"formula": "TaFe2B4", "space_group": "Immm", "property": "magnetic moments under pressure", "method": {"name": "r²SCAN, from cells of slightly less and more volume with the shape and atoms relaxed, at 0 K", "program": "dft", "known_error": "In our tests of r²SCAN on three strongly magnetic metals, the net moment's fall with pressure was within 12% of the measured one in two of them, but three times too small in YFe₂, and in 29 crystals whose d ln m/d ln V was 1 or more, another meta-GGA found no magnetic order in half, and typically differed by a factor of two in the rest."}, "notes": ["The values leave out spin–orbit coupling.", "The remaining notes are on the crystal's structure and ground state.", "r²SCAN puts the magnetic metals Cr, Fe and Co too low in energy beside many of their compounds, so one that has been made can seem unstable, most of all where that element is among its competing phases.", "r²SCAN can give a metal moments that are too large, or that the real one lacks, and can choose the wrong order."], "caution": "The crystal's structure or ground state is in some doubt; see the notes after the results.", "values": {"log_moment_slope_with_log_volume": 2.38, "hydrostatic_bulk_modulus_GPa": 251}, "structure": {"cell": {"a": 2.993, "b": 3.184, "c": 12.677}, "sites": [["Ta", "2a", 0, 0, 0], ["Fe", "4j", 0.5, 0, 0.1852], ["B", "4i", 0, 0, 0.4268], ["B", "4j", 0.5, 0, 0.3514]], "relaxed_in": "r²SCAN", "starting_structure": "a calculated one, made by putting other elements into a structure from the Materials Project or the Crystallography Open Database and relaxing it with the learned potential PET-OMat"}, "ground_state": {"method": "r²SCAN", "program": "dft", "energy_above_hull_meV_per_atom": 34, "magnetic_order": "antiferromagnetic"}, "notes_on_the_results": {"notes": ["With 2% less and more volume (steps of 0.02 in ln V), and the shape and atoms relaxed, in the same magnetic order, the pressure changes by +5.25 and −4.78 GPa, which is a bulk modulus of 251 GPa. Each 1% of volume changes a by 0.29%, b by 0.37% and c by 0.34%.", "The integral of the spin density's size, which is 0.66 μB per atom, changes by −4.80% when squeezed and by +4.71% when stretched, so d ln m/d ln V is 2.38.", "The remaining notes are on the crystal's structure and ground state.", "In its magnetic order, a distortion shifts atoms by up to 0.01 Å, which is averaged out in the structure that is given."]}, "run_times": {"this_property": ["r²SCAN relaxation in a fixed cell, 7 runs (14 atoms, 864 k-points, spin-polarised): from 35 s (1 step) to 81 s (5 steps) on 16 vCPUs, summing to 6.5 min."]}}